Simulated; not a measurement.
{"step": "Ni(CH2CHCH2)(Cp)* → Ni(CH2CCH2)(Cp)* + H*", "covered_by": "CH2CHCH2*, 2 in the cell, or 1.9 a nm²", "abbreviations": {"Cp": "cyclopentadienyl, C5H5"}, "face": "δ-Ni₂Si(100)", "about": "Part of a network of reactions for the thermal atomic layer deposition of Ni2Si on itself. The slab was cut from the crystal at rev-vdW-DF2's lattice (a = 5.016, b = 3.715, c = 7.040 Å), and is 6.9 Å thick, with its lowest 44% of atoms held and Ni outermost. In rev-vdW-DF2 it had the lowest surface energy, by only 1 to 3%, of 57 endings of 9 low-index faces that aren't polar, each in its smallest cell, at chemical potentials midway between those of the film's equilibria with its two neighbouring solids. In rev-vdW-DF2's tests of this slab with Cl, CO and an adatom, a finer k-mesh than the energies' moved an energy of adsorption by up to 0.007 eV (0.5%), a wider cell (where the site was the same) by 0.009 eV (0.7%), and more held layers by 0.07 eV (5.0%), where the percentages are of those energies' mean size. The film is taken to be this form of the crystal, though it may grow in another, or be amorphous.", "method": "Plane-wave PAW DFT in our DFT code. rev-vdW-DF2 made the structures and vibrations, from starts that learned potentials proposed, and r²SCAN+rVV10, optB88-vdW and RPBE are single points on those structures. optB88-vdW is close kin to rev-vdW-DF2, so their agreement shows little. RPBE has no dispersion, so it binds large fragments too weakly, to the slab and to each other. A star marks what is adsorbed. Energies are electronic, with no zero-point energy unless they say so. PET-MAD ran with D3 dispersion. The slab is Ni48Si24, with its lowest 32 atoms held, in a cell of 1.05 nm² by 22.5 Å, with a dipole correction. Its k-mesh is 2×2 shifted for structures and 3×3 for energies, which are extrapolated from a Gaussian smearing of 0.2 eV. Each energy had a search for lower electronic states. rev-vdW-DF2's also tested for a magnet, and the other methods have spin only where it found one. In a bond or a structure the slab's atoms are marked (s) and the layer's (l), and z is from the slab's highest atom under the layer alone. Atoms count as bonded within 1.22 times the sum of their covalent radii plus 0.1 Å, and hollows of different stacking aren't told apart. Wavenumbers are with the slab held still, so by the reduced mass the stretch of a bond to one of its atoms is too low, by up to about half where that atom is much the lighter. The layer is held still too, so the stretch of a heavy atom's bond to one of its light atoms can be several times too low. The layer's copies are spectators, and whatever the equation names is added to them. Every structure has that same count, which stay whole on the slab but are arranged anew, and its energy is taken against the layer alone, as its own search arranged it, which needn't be the lowest way. What is added can squeeze the spectators into the rest of a small cell, which can cost more than on a wide face at this coverage. Only a metal atom that is added, bare or in a complex, may bond to spectators, and not if one of its ligands is their like. Any other bond to one counts as another species, and so as another step. Whether such a layer would form, or last at a process's temperature, isn't tested here. Each reactant and product is at its lowest found, in a cell of its own with the whole layer. But Ni(CH2CHCH2)(Cp)* was sought by landing the free molecule, so a lower form may lie behind a barrier. A path may pass through such a form, and the values still count from the given one.", "the_layer_alone_in_rev-vdW-DF2": {"copies_by_their_bonds": {"C to 1 Ni (×3)": 2}}, "search": "The learned potential PET-MAD began 18 scans and 40 guesses with the bonds half made, tried tops in 112 further arrangements of the spectators, and refined the lowest. DFT tried 2 of its lowest paths, and a lower one may exist. Moves between sites, of the spectators too, are taken to be faster than the step.", "known_errors": ["Against 15 barriers of small molecules on Ru, Rh, Ir and NiAl, derived from measurements (three are those of functionals that match molecular beams, one of them RPBE), the mean absolute error was 0.41 eV (46% of the mean size) in rev-vdW-DF2, 0.50 (55%) in r²SCAN+rVV10, 0.35 (39%) in optB88-vdW and 0.16 (18%) in RPBE. On average rev-vdW-DF2 put the 7 from the gas 0.56 eV (77%) too low, the 5 splittings on the surface 0.29 eV (31%) too low and the 3 recombinations 0.28 eV (22%) too high. In rev-vdW-DF2, 29 differences between them of over 0.2 eV (0.87 on average) were 58% off, and 86% had the right sign. So rev-vdW-DF2 missed our pass mark (0.2 eV and 25%, with differences under 50% off and 85% right in sign). RPBE met it. Trends between faces are barely tested. No measured case had a halogen, a precursor or a large ligand, or was on Mo or a silicide.", "In all 26 whole reactions that were checked against tabulated enthalpies (of metal halides, carbonyls and RuO₄), all four methods put the way from the gaseous precursor to the film too far uphill, by a mean 1.6 to 1.9 eV a molecule (47% to 57% of the mean size). Their spread doesn't show this error, and how it's shared among the steps is unknown.", "That check is of clean faces. Among spectators only two values were checked, water's binding among O on Ru and CO's barrier to burning among O on Rh (with 0.44 of a layer, against the measured 0.5), and the mean absolute error was 0.18 eV (20% of the mean size) in rev-vdW-DF2, 0.33 (37%) in r²SCAN+rVV10, 0.18 (21%) in optB88-vdW and 0.27 (30%) in RPBE. These are too few for a pass.", "A lower arrangement may exist. A fragment that is no step's reactant has seldom had such a start.", "Of 161 random states and tops on covered faces, a search twice as long from another seed found one lower by over 0.1 eV for 29 (18%), by 1.12 eV at most, and only a higher one for 25. It found one for 1 of the 2 that had none.", "In 14 random cases with no spin in the narrower cells, VASP's r²SCAN+rVV10 gave the saddles' heights over their two ends within 0.008 eV of this program's on average (1.0% of their mean size), and 0.04 eV at worst."], "outcome": "The top is a saddle that was converged on DFT's forces, with a negative curvature along its mode. DFT relaxations from its two sides gave the structures before and after it. Those could stop at 0.05 eV/Å, so either may be a shelf and no true minimum. It's the highest point of a path of several stages, not all of which DFT followed.", "top_above_the_reactants_eV": {"covered": {"rev-vdW-DF2": 1.21, "r²SCAN+rVV10": 1.24, "optB88-vdW": 1.27, "RPBE": 1.38, "range": "0.17 eV, 13% of their mean size (0.06 eV without RPBE)"}, "clean": {"rev-vdW-DF2": 1.51, "r²SCAN+rVV10": 1.52, "optB88-vdW": 1.65, "RPBE": 1.68}}, "top_above_the_free_molecule_eV": {"covered": {"rev-vdW-DF2": -0.83, "r²SCAN+rVV10": -1.07, "optB88-vdW": -0.69, "RPBE": 1.94, "range": "3.01 eV, 266% of their mean size (0.38 eV without RPBE)", "signs": "differ, but only by RPBE's"}, "clean": {"rev-vdW-DF2": -1.75, "r²SCAN+rVV10": -2.04, "optB88-vdW": -1.45, "RPBE": 0.39}}, "rise_of_the_top_from_the_clean_face_eV": {"rev-vdW-DF2": 0.92, "r²SCAN+rVV10": 0.97, "optB88-vdW": 0.76, "RPBE": 1.54, "range": "0.78 eV, 74% of their mean size (0.21 eV without RPBE)", "signs": "agree"}, "entrance": "PET-MAD pressed the molecule through the layer onto the slab and lifted it off in several ways, and DFT relaxed only the highest point of the lowest one or two, with the height of its centre held and springs that keep its bonds from stretching far, which can raise it. A point whose layer then moved by over 0.8 Å is passed over, so the easiest way in may be lower. It lay 5.1 Å from the slab, and at -0.27 eV against the free molecule in rev-vdW-DF2. So no clear barrier over the gas was seen, but the potential may hide one further in. The layer moved by up to 0.4 Å in that relaxation, so a point further in may lie higher.", "rates": {"about": "By transition-state theory, at kT/h over the highest in free energy of the top and the two sides, with no tunnelling, diffusion or count of equivalent paths. Where two fragments meet, a constant is per site, and is to be multiplied by both coverages. The adsorbate's atoms vibrate harmonically on a rigid slab, with imaginary modes and those under 50 cm⁻¹ raised to that, which understates the entropy of what is loosely bound. They leave out the layer's own vibrations and the entropy of its arrangements. The products apart have no energy here, so no rise to them is counted.", "°C": [200, 300, 400], "forward": {"rev-vdW-DF2_zero_point_change_to_the_top_eV": -0.2, "rev-vdW-DF2_prefactor_over_the_top_at_300_°C_per_s": "6.2e+12", "log10_rate_constant_per_s": {"rev-vdW-DF2": [1.9, 3.9, 5.3], "r²SCAN+rVV10": [1.6, 3.6, 5.1], "optB88-vdW": [1.3, 3.4, 4.8], "RPBE": [0.1, 2.4, 4.0], "range": [1.8, 1.5, 1.3], "range_without_RPBE": [0.6, 0.5, 0.5]}}, "from_the_gas": {"about": "Of an ideal gas that is trapped at every collision, and then either leaves or takes this step, on 15 sites a nm². It assumes a free way to where the path begins, which may be a ready hole in the layer, so the real chance may be orders of magnitude lower.", "collisions_per_site_and_s_at_10_Pa": [6300.0, 5700.0, 5300.0], "log10_chance_per_collision_if_the_way_in_is_free": {"rev-vdW-DF2": [0.0, 0.0, 0.0], "r²SCAN+rVV10": [0.0, 0.0, 0.0], "optB88-vdW": [0.0, 0.0, -0.2], "RPBE": [-25.2, -21.8, -19.4], "range": [25.2, 21.8, 19.4], "range_without_RPBE": [0.0, 0.0, 0.2]}}}, "in_rev-vdW-DF2": {"apart": {"Ni(CH2CHCH2)(Cp)*": "Ni to 1 Ni and 2 Si; C to 1 Ni (×5)"}, "along_the_path": {"before": {"eV_against_the_top_on_the_structures_mesh": -1.14, "parting_C5–H6_Å": 1.1, "bonded": "Ni to 3 Ni and 2 Si; C to 2 Ni; C to 1 Ni (×4)"}, "top": {"eV_against_the_top_on_the_structures_mesh": 0.0, "parting_C5–H6_Å": 1.8, "bonded": "Ni to 4 Ni and 2 Si; C to 1 Ni (×4); C to 2 Ni; H to 1 Ni"}, "after": {"eV_against_the_top_on_the_structures_mesh": -0.04, "parting_C5–H6_Å": 2.27, "bonded": "Ni to 4 Ni and 2 Si; C to 1 Ni (×4); C to 2 Ni; H to 1 Ni"}}, "at_the_top": {"bonds_to_the_slab_Å": {"Ni1–Si(s)": [2.37, 2.4], "Ni1–Ni(s)": [2.55, 2.6, 2.69, 2.74], "C2–Ni(s)": [2.13], "C5–Ni(s)": [1.93, 2.03], "H6–Ni(s)": [1.49], "C10–Ni(s)": [2.1], "C12–Ni(s)": [2.11], "C18–Ni(s)": [2.07]}, "own_bonds_Å": {"C2–C5": 1.39, "Ni1–C7": 2.06, "C5–C7": 1.46, "C10–C12": 1.42, "Ni1–C14": 2.13, "C12–C14": 1.47, "Ni1–C16": 2.15, "C14–C16": 1.42, "C10–C18": 1.49, "C16–C18": 1.46}, "bader_charge_e": -0.72, "bader_charges_e": {"Ni1": 0.19, "C2": -0.13, "C5": -0.24, "C7": -0.15, "C10": -0.12, "C12": -0.12, "C14": -0.12, "C16": -0.1, "C18": -0.14}, "work_function_eV": {"the_layer_alone": 4.36, "with_it": 3.94}, "wavenumbers_cm-1": "520i 101 119 145 161 168 184 203 222 257 261 290 308 342 377 430 476 535 566 577 591 627 687 709 716 759 768 808 839 850 913 924 938 972 1001 1032 1039 1062 1095 1223 1252 1309 1332 1349 1369 1384 1457 1862 2898 2976 2985 3005 3080 3094 3095 3103 3112", "to_the_nearest_spectators_Å": ["H19–H(l) 1.87", "H9–H(l) 2.13"], "structure_Å": "Ni1 0.00 0.00 0.45; C2 -0.71 -3.97 1.97; H3 -1.36 -4.00 2.86; H4 0.02 -4.77 1.89; C5 -0.56 -2.78 1.28; H6 1.18 -2.84 0.81; C7 -0.91 -1.42 1.65; H8 -0.65 -1.18 2.69; H9 -1.95 -1.13 1.40; C10 1.64 2.93 1.75; H11 2.18 3.85 1.97; C12 0.24 2.76 1.89; H13 -0.46 3.53 2.21; C14 -0.04 1.34 2.11; H15 -0.95 1.00 2.59; C16 1.21 0.65 2.11; H17 1.40 -0.33 2.56; C18 2.29 1.59 1.81; H19 3.20 1.50 2.42; Ni(s) -0.32 -0.59 -2.00; Ni(s) 1.24 1.33 -1.53; Si(s) -0.91 1.81 -0.78; Si(s) 1.87 -0.82 -0.81; Ni(s) -2.39 0.08 -0.88; Ni(s) 0.38 -2.44 -0.38; Ni(s) -1.42 -4.07 -0.03; Ni(s) 0.70 3.36 -0.07; Ni(s) 3.10 0.89 0.04; H(l) 4.95 1.11 1.91; H(l) -3.80 -0.82 2.40"}}, "notes": ["Ni(CH2CHCH2)(Cp)* is bound differently on the clean face (Ni to 3 Ni and 2 Si; C to 2 Ni; C to 1 Ni (×5)), so the two faces' values are of unlike states.", "In RPBE the reactant lies above the free molecule at this structure, so barriers and rates from that state mean little there."], "doubts": ["Some of these results are doubtful; see the notes after them."], "notes_on_the_results": {"doubts": ["Ni(CH2CHCH2)(Cp)* has a ring that lies on the surface, and holds its Ni by only one carbon, so it's well on the way to splitting.", "Ni(CH2CHCH2)(Cp)* on the clean face has a ring that lies on the slab, and holds its Ni by only one carbon, so it's well on the way to splitting."]}, "run_times": ["a search for a fragment's layers with the learned potential PET-MAD (152 atoms): 7,235 s on 16 vCPUs (AMD EPYC).", "anneals by molecular dynamics, and relaxations with a learned potential, and not DFT (88 atoms): 114 s on one shared H100.", "relaxations with a learned potential, and not DFT (88 atoms): 1 s on one shared H100.", "rev-vdW-DF2 relaxation of a slab in our DFT code, 5 runs (88 atoms): 122 to 398 s each on 16 vCPUs (AMD EPYC).", "rev-vdW-DF2 single point on a slab in our DFT code, with a search for lower electronic states, 4 runs (88 to 107 atoms): 22 to 804 s each on 16 vCPUs (AMD EPYC, Intel Xeon).", "a search for a fragment's poses with the learned potential PET-MAD (91 atoms): 1,487 s on 16 vCPUs (AMD EPYC).", "a search for a step's saddles with the learned potential PET-MAD, 2 runs (91 to 107 atoms): 1,680 to 2,807 s each on 16 vCPUs (AMD EPYC).", "a search for a fragment's poses among spectators with the learned potential PET-MAD (107 atoms): 2,567 s on 16 vCPUs (Intel Xeon).", "rev-vdW-DF2 search for a saddle and its ends in our DFT code, with the learned potential PET-MAD choosing the steps (107 atoms): 532 s on 16 vCPUs (AMD EPYC).", "r²SCAN+rVV10 single point on a slab in our DFT code, with a search for lower electronic states, 2 runs (88 to 107 atoms): 111 to 286 s each on 16 vCPUs (AMD EPYC, Intel Xeon).", "optB88-vdW single point on a slab in our DFT code, with a search for lower electronic states, 2 runs (88 to 107 atoms): 43 to 95 s each on 16 vCPUs (AMD EPYC, Intel Xeon).", "RPBE single point on a slab in our DFT code, with a search for lower electronic states, 2 runs (88 to 107 atoms): 39 to 41 s each on 16 vCPUs (AMD EPYC).", "rev-vdW-DF2 force constants of an adsorbate by finite differences in our DFT code, 4 runs (107 atoms): 381 to 835 s each on 16 vCPUs (AMD EPYC, Intel Xeon)."]}